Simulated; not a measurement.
{"formula": "Na3PS4", "space_group": "P-42_1c", "property": "the electronic and static permittivities, Born charges and optical vibrations at Γ", "method": {"name": "the dielectric response, starting from the crystal as relaxed in HSEsol", "program": "our DFT code", "run_in": "HSEsol", "as_run": ["Our DFT code calculated the response to a field and the vibrations at Γ by perturbation theory in HSEsol, for the relaxed crystal. The force constants come from a coarser k-mesh than usual, and are corrected by the change that r²SCAN shows between the two."], "by_quantity": ["birefringence: HSEsol, of the electrons alone, at long wavelengths; in size", "refractive index: HSEsol, of the electrons alone, at long wavelengths"], "in_general": "Perturbation theory gives the electronic permittivity and, except in most magnets, the Born charges. Where it can't take the ground state's functional, another stands in. Harmonic vibrations give the ions' part. Against measurements, r²SCAN's electronic permittivity was typically 5% off (HSE06's 2%), at worst 31% high or 66% low, and the top frequency 3%. Across 120 crystals, r²SCAN's static permittivity was typically 4% off below 20, and 21% above. Our DFT code gives the electrons' response and force constants. A repeat uses VASP. Our own scripts take slopes where runs give only forces or Berry phases, impose symmetry and sum rules, find the modes, and apply Gonze and Lee's formulas."}, "notes": ["Our DFT code calculated the response to a field and the vibrations at Γ by perturbation theory in HSEsol, for the relaxed crystal. The force constants come from a coarser k-mesh than usual, and are corrected by the change that r²SCAN shows between the two."], "values": {"electronic_permittivity": 3.88, "static_permittivity": 9.6, "refractive_index": 1.969, "birefringence": 0.009, "lowest_optical_vibration_at_Γ_in_cm⁻¹": 27, "highest_vibration_at_Γ_without_the_longitudinal_shift_in_cm⁻¹": 583, "highest_vibration_at_Γ_with_the_longitudinal_shift_in_cm⁻¹": 585}, "structure": {"cell": {"a": 6.885, "c": 7.031}, "sites": [["Na", "2a", 0, 0, 0], ["Na", "4d", 0, 0.5, 0.0786], ["P", "2b", 0, 0, 0.5], ["S", "8e", 0.1524, 0.19, 0.3336]], "relaxed_in": "HSEsol", "starting_structure": "a measured one from the Crystallography Open Database"}, "notes_on_the_results": {"notes": ["Electronic permittivity ε∞, with the ions held: 3.89 in the plane of a and b and 3.85 along c, with a mean of 3.88. Well below the gap and above the vibrations, the mean gives a refractive index of 1.969, and the birefringence is 0.009, with the lower index for a field along c.", "Born charges in e, as means over directions: Na1 +1.22 (principal values +1.10, +1.10 and +1.45), Na2 +1.16 (principal values +1.04, +1.07 and +1.38), P +2.73, S −1.57 (principal values −2.23, −1.25 and −1.22).", "Static permittivity, with the ions free and the cell held: 9.91 in the plane of a and b and 9.00 along c, with a mean of 9.61. Of the 5.73 that the ions add to the mean, 1.69 comes from the vibration at 77 cm⁻¹ (kinetic energy 68% Na and 26% S), 1.00 from that at 91 cm⁻¹ (83% Na and 13% S) and 0.83 from that at 96 cm⁻¹ (51% S, 38% Na and 11% P). The lowest vibration that adds 0.1 or more is at 27 cm⁻¹ (67% Na and 32% S), and adds 0.10. The polar vibrations' mean frequency, weighted by what each adds and taken over inverse squares, is 91 cm⁻¹.", "Optical vibrations at Γ, without the longitudinal shift, run from 27 to 583 cm⁻¹, and number 45. The lowest one's kinetic energy is 67% Na and 32% S, and the highest one's 65% P and 34% S. With the field that a long polar wave brings, the highest frequency in any direction is 585 cm⁻¹."]}, "run_times": {"this_calculation": ["Our DFT code, HSEsol DFPT Γ-point phonons with their ground state (16 atoms, 3×3×3 k-mesh): 9.0 min on 32 vCPUs (AMD EPYC).", "Our DFT code, r²SCAN DFPT Γ-point phonons with their ground state, 2 runs (16 atoms): 28 s (3×3×3 k-mesh) and 92 s (48 k-points) on 16 vCPUs (Intel Xeon).", "Our DFT code, HSEsol single point (16 atoms, 3×3×3 k-mesh): 27 s on 16 vCPUs (Intel Xeon).", "Our DFT code, HSEsol DFPT permittivity and Born charges with their ground state (16 atoms, 3×3×3 k-mesh, 4×4×4 k-mesh for the field's response in a reduced basis, 8×8×8 k-mesh for the sum of the electric susceptibility, 2×2×2 k-mesh for the exact exchange in that response): 11 min on 32 vCPUs (AMD EPYC).", "Together these used 12 vCPU-hours."]}}